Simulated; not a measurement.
{"formula": "TbZn", "space_group": "Pm-3m", "property": "relaxed structure and formation energy", "method": {"name": "r²SCAN", "program": "our DFT code", "known_error": "On compounds of trivalent lanthanides with 4f in the core in our tests, it missed measured volumes by 1.5% and five formation enthalpies by 0.1 eV per atom on average. Its competing phases and elements may have used one too. Put on one zero, their energies agreed within 0.13 meV per atom in nine of ten, but about one magnetic run in fifty ended in another state."}, "notes": ["A learned potential took the relaxation's first steps, and DFT finished it. No distortion of lower symmetry was looked for, except any that an order of spins or orbitals brings, so the crystal may be unstable against one.", "The hull is built from a list of measured and predicted phases of these elements, in the same method. Most of those were relaxed by a learned potential and then loosely by DFT, which in a few left the potential's cell as it was.", "The states at the Fermi level are averaged over about 0.1 eV.", "Our list of phases has no other structure of this formula, so none was compared.", "Tb is calculated as trivalent, with its 4f electrons held in the core, so their moment and levels are left out. Its PAW file is pslibrary's, regenerated with an added f projector that was set by agreement with VASP."], "caution": "Some of these results are doubtful; see the notes after them.", "values": {"formation_energy_eV_per_atom": -0.379, "energy_above_hull_meV_per_atom": 0, "band_gap_eV": 0.0, "states_at_fermi_level_per_eV_per_atom": 0.98, "unenhanced_sommerfeld_coefficient_mJ_per_K2_per_mol_of_atoms": 2.31, "density_g_per_cm3": 8.25, "volume_Å3_per_atom": 22.58, "magnetic_order_without_4f_moments": "ferromagnetic", "kind_of_order_is_decided_in_this_method": false, "net_moment_without_4f_moments_μB_per_formula_unit": 0.26, "dimensions_of_bonding": 3, "is_polar": false, "nearest_neighbours_Å": {"Tb–Zn": 3.08}, "neighbours": {"Tb": "8 Zn at 3.08 Å and 6 Tb at 3.56 Å", "Zn": "8 Tb at 3.08 Å [cube]"}, "shortest_distances_of_other_pairs_Å": {"Zn–Zn": 3.56}, "lowest_mixture_of_other_formulas": [{"formula": "Tb2Zn", "space_group": "Pnma", "share_of_atoms": 0.5, "formation_energy_eV_per_atom": -0.275, "structure_is_from": "Alexandria"}, {"formula": "TbZn2", "space_group": "Imma", "share_of_atoms": 0.5, "formation_energy_eV_per_atom": -0.446, "structure_is_from": "the Materials Project"}], "energy_above_that_mixture_meV_per_atom": -18}, "measured": ["Measured at an unlisted temperature: a = 3.566 Å (Cable et al., Physical Review 136, A240, 1964; COD 1539648). The relaxed volume is 0.4% smaller.", "The measured magnetic order is ferromagnetic, by neutron diffraction (Cable et al., Physical Review, 1964). The calculation holds the 4f electrons of Tb in the core, and so leaves out their moments.", "The measured Curie temperature is 200 K, by electrical resistivity, on a single crystal (Freitas et al., Portugaliae Physica, 1982). The calculation holds the 4f electrons of Tb in the core, and so leaves out their moments.", "A real order can be non-collinear, or repeat over a longer distance than any of the few arrangements that are calculated.", "Measured: volume 22.58 Å³/atom (diffraction).", "Measured: volume 22.86 Å³/atom (diffraction)."], "structure": {"cell": {"a": 3.561}, "sites": [["Tb", "1a", 0, 0, 0], ["Zn", "1b", 0.5, 0.5, 0.5]], "relaxed_in": "r²SCAN", "before_relaxation": {"source": "a measured one from the Crystallography Open Database", "space_group": "Pm-3m", "cell": {"a": 3.566}, "sites": [["Tb", "1a", 0, 0, 0], ["Zn", "1b", 0.5, 0.5, 0.5]]}}, "notes_on_the_results": {"notes": ["Its only moments lie outside the 4f shells of Tb. The real crystal's order would be set by the 4f moments, which are left out.", "The formation energy is relative to hcp Tb (with weak ferromagnetic 5d moments in r²SCAN; another order or stacking of that metal may lie slightly lower) and hcp Zn.", "The relaxed crystal is itself among the listed phases, one from the Materials Project, and the Materials Project or the COD lists a sample in its space group.", "Formation energies here have false steps from one lanthanide to the next. The energy above the hull mostly cancels these steps. These calculations overstate the lanthanides' contraction. In our r²SCAN tests against measured cells, insulators' volumes were typically 2% too large with Pr or Nd and 1 to 2% too small with Dy to Tm, against 0.5% too large with Y, La or Lu.", "The magnetic order is undecided, since the lowest states are too close to rank with confidence. DFT often gives a metal weak moments, outside its 4f shells, that the real one lacks, so this one's may not be real."]}, "run_times": {"relaxation_and_ground_state": ["Our DFT code, r²SCAN single point, 7 runs: from 5 s (2 atoms, 13×13×13 k-mesh, light settings) to 10 s (4 atoms, 1,024 k-points, spin-polarised, light settings) on 4 vCPUs (AMD EPYC), summing to 53 s.", "Our DFT code, r²SCAN relaxation, 3 runs (2 atoms): from 10 s (2,048 k-points, spin-polarised, 4 steps) to 18 s (4,394 k-points, spin-polarised, 2 steps) on 4 vCPUs (AMD EPYC), summing to 42 s.", "Our DFT code, r²SCAN single point with band energies (2 atoms, 4,394 k-points, bands at 176 k-points, spin-polarised): 11 s on 4 vCPUs (AMD EPYC).", "Together these used 7.1 vCPU-minutes."]}}